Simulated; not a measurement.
{"formula": "PtBiSb", "space_group": "P2_13", "property": "optical response and colour of a metal", "method": {"name": "r²SCAN", "program": "dft", "known_error": "In our tests on 21 metals, its reflectance near 633 nm missed the measured one by 4 percentage points in the median, but by 19 to 28 in copper, TiN and AuAl₂, and in an earlier test by 38 in VN."}, "notes": ["The spectrum is that of independent particles, without local fields or spin–orbit coupling. The free electrons' damping isn't calculated, but taken as 0.1 eV. The transitions between bands are smeared by 0.1 eV, and their lifetimes, which would smooth peaks and dips, are left out.", "A reflectance is a flat surface's at normal incidence, and the colour is that of its mirror reflection in daylight. They and ε are means over polarisations. The film is free-standing and has that mean ε, and the sunlight is AM1.5G. The sphere is far smaller than the wavelength, and a value for a range is a mean over photon energy.", "The lowest plasmon is taken as the first energy at which ε₁ rises through zero with an ε₂ under 2, or under 5 if that zero is sharp. The strongest peak of energy loss can lie far higher. Over 8 eV ε₁ often grazes zero, so the plasmon can be many eV wide, and another zero could have counted. Its energy hasn't been tested against measurement."], "values": {"unscreened_plasma_energy_of_free_electrons_eV": 2.27, "lowest_plasmon_eV": 16.42, "interband_onset_eV": null, "reflectance_percent": {"450 nm": 63, "550 nm": 61, "633 nm": 61, "650 nm": 61}, "permittivity_at_633_nm": {"ε1": 4.8, "ε2": 36}, "interband_ε2": {"0.5 eV": 43, "0.75 eV": 37, "1 eV": 26, "1.25 eV": 37, "1.5 eV": 37, "2 eV": 35, "3 eV": 19, "5 eV": 7.6}, "colour_CIELAB": {"L*": 82, "a*": 0, "b*": -2, "C*": 2}, "sunlight_absorbed_by_an_opaque_piece_percent": 40, "daylight_through_a_10_nm_film_percent": 12, "absorption_of_a_small_sphere_in_water_um2_per_um3": {"400 to 700 nm": 9.3, "700 to 1350 nm": 2.7}, "mean_interband_ε2_from_800_to_2500_nm": 36}, "structure": {"cell": {"a": 6.638}, "sites": [["Pt", "4a", 0.2597, 0.2597, 0.2597], ["Bi", "4a", 0.6224, 0.6224, 0.6224], ["Sb", "4a", 0.8759, 0.8759, 0.8759]], "relaxed_in": "r²SCAN", "starting_structure": "a calculated one from the Materials Project"}, "ground_state": {"method": "r²SCAN", "program": "dft", "energy_above_hull_meV_per_atom": 12, "magnetic_order": "none"}, "notes_on_the_results": {"notes": ["The mean ε₁ first rises through zero at 0.28 eV, but with an ε₂ of 46 that is too damped to count as a plasmon. The lowest zero that is sharp, or has little loss, is the plasmon at 16.42 eV.", "Up to 8 eV, the mean ε₂ of the transitions between bands has local peaks of 51 at 0.6 eV and 39 at 1.8 eV. It is already over 1 at 0.3 eV, the lowest energy that is looked at, so no onset is given. A clear window, in which it stays under 1 just above the plasmon, is looked for only where the plasmon lies under 5 eV.", "The absorption of a small sphere of it in water has no strong, clear peak between 0.5 and 5 eV, but rises to 70 μm² per μm³ by 5 eV. The sphere's plasmon needs ε₁ near −3.5 and a small ε₂."]}, "run_times": {"this_property": ["r²SCAN single point with independent-particle optics (12 atoms, 250 k-points, 202 bands, k·p interpolation between the k-points): 2.1 min on 4 vCPUs (AMD EPYC)."]}}